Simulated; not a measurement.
{"step": "MoH2Cp2* → MoHCp2* + H*", "covered_by": "(Cp)*, 3 in the cell, or 1.8 a nm²", "abbreviations": {"Cp": "cyclopentadienyl, C5H5"}, "face": "Mo(321)", "about": "Part of a network of reactions for the thermal atomic layer deposition of Mo on itself. The slab was cut from the crystal at rev-vdW-DF2's lattice (a = 3.149 Å), and is 8.2 Å thick, with its lowest 45% of atoms held. It has narrow (110) terraces, between close-packed steps. In rev-vdW-DF2's tests of this slab with Cl, CO and an adatom, a finer k-mesh than the energies' moved an energy of adsorption by up to 0.02 eV (0.9%), a wider cell (where the site was the same) by 0.010 eV (0.5%), and more held layers by 0.007 eV (0.4%), where the percentages are of those energies' mean size.", "method": "Plane-wave PAW DFT in our DFT code. rev-vdW-DF2 made the structures and vibrations, from starts that learned potentials proposed, and r²SCAN+rVV10, optB88-vdW and RPBE are single points on those structures. optB88-vdW is close kin to rev-vdW-DF2, so their agreement shows little. RPBE has no dispersion, so it binds large fragments too weakly, to the slab and to each other. A star marks what is adsorbed. Energies are electronic, with no zero-point energy unless they say so. PET-MAD ran with D3 dispersion. The slab is Mo99, with its lowest 45 atoms held, in a cell of 1.67 nm² by 25 Å, with a dipole correction. Its k-mesh is 2×2 shifted for structures and 2×2 shifted for energies, which are extrapolated from a Gaussian smearing of 0.2 eV. Each energy had a search for lower electronic states. rev-vdW-DF2's also tested for a magnet, and the other methods have spin only where it found one. In a bond or a structure the slab's atoms are marked (s) and the layer's (l), and z is from the slab's highest atom under the layer alone. Atoms count as bonded within 1.22 times the sum of their covalent radii plus 0.1 Å, and hollows of different stacking aren't told apart. Wavenumbers are with the slab held still, so by the reduced mass the stretch of a bond to one of its atoms is too low, by up to about half where that atom is much the lighter. The layer is held still too, so the stretch of a heavy atom's bond to one of its light atoms can be several times too low. The layer's copies are spectators, and whatever the equation names is added to them. Every structure has that same count, which stay whole on the slab but are arranged anew, and its energy is taken against the layer alone, as its own search arranged it, which needn't be the lowest way. What is added can squeeze the spectators into the rest of a small cell, which can cost more than on a wide face at this coverage. Only a metal atom that is added, bare or in a complex, may bond to spectators, and not if one of its ligands is their like. Any other bond to one counts as another species, and so as another step. Whether such a layer would form, or last at a process's temperature, isn't tested here. Each reactant and product is at its lowest found, in a cell of its own with the whole layer. But MoH2Cp2* was sought by landing the free molecule, so a lower form may lie behind a barrier. A path may pass through such a form, and the values still count from the given one.", "the_layer_alone_in_rev-vdW-DF2": {"copies_by_their_bonds": {"C to 1 Mo; C to 2 Mo (×4)": 2, "C to 1 Mo (×4); C to 2 Mo": 1}}, "search": "The learned potential PET-MAD began 18 scans and 40 guesses with the bonds half made, tried tops in 96 further arrangements of the spectators, and refined the lowest. DFT tried 1 of its lowest paths, and a lower one may exist. Moves between sites, of the spectators too, are taken to be faster than the step.", "known_errors": ["Against 15 barriers of small molecules on Ru, Rh, Ir and NiAl, derived from measurements (three are those of functionals that match molecular beams, one of them RPBE), the mean absolute error was 0.41 eV (46% of the mean size) in rev-vdW-DF2, 0.50 (55%) in r²SCAN+rVV10, 0.35 (39%) in optB88-vdW and 0.16 (18%) in RPBE. On average rev-vdW-DF2 put the 7 from the gas 0.56 eV (77%) too low, the 5 splittings on the surface 0.29 eV (31%) too low and the 3 recombinations 0.28 eV (22%) too high. In rev-vdW-DF2, 29 differences between them of over 0.2 eV (0.87 on average) were 58% off, and 86% had the right sign. So rev-vdW-DF2 missed our pass mark (0.2 eV and 25%, with differences under 50% off and 85% right in sign). RPBE met it. Trends between faces are barely tested. No measured case had a halogen, a precursor or a large ligand, or was on Mo or a silicide.", "In all 26 whole reactions that were checked against tabulated enthalpies (of metal halides, carbonyls and RuO₄), all four methods put the way from the gaseous precursor to the film too far uphill, by a mean 1.6 to 1.9 eV a molecule (47% to 57% of the mean size). Their spread doesn't show this error, and how it's shared among the steps is unknown.", "That check is of clean faces. Among spectators only two values were checked, water's binding among O on Ru and CO's barrier to burning among O on Rh (with 0.44 of a layer, against the measured 0.5), and the mean absolute error was 0.18 eV (20% of the mean size) in rev-vdW-DF2, 0.33 (37%) in r²SCAN+rVV10, 0.18 (21%) in optB88-vdW and 0.27 (30%) in RPBE. These are too few for a pass.", "A lower arrangement may exist. A fragment that is no step's reactant has seldom had such a start.", "Of 161 random states and tops on covered faces, a search twice as long from another seed found one lower by over 0.1 eV for 29 (18%), by 1.12 eV at most, and only a higher one for 25. It found one for 1 of the 2 that had none.", "In 14 random cases with no spin in the narrower cells, VASP's r²SCAN+rVV10 gave the saddles' heights over their two ends within 0.008 eV of this program's on average (1.0% of their mean size), and 0.04 eV at worst."], "outcome": "The top is a saddle that was converged on DFT's forces, with a negative curvature along its mode. DFT relaxations from its two sides gave the structures before and after it. Those could stop at 0.05 eV/Å, so either may be a shelf and no true minimum.", "top_above_the_reactants_eV": {"covered": {"rev-vdW-DF2": 0.01, "r²SCAN+rVV10": 0.01, "optB88-vdW": 0.02, "RPBE": 0.02, "range": "0.01 eV, of values near zero (0.01 eV without RPBE)"}, "clean": {"rev-vdW-DF2": 0.08, "r²SCAN+rVV10": 0.06, "optB88-vdW": 0.16, "RPBE": 0.1}}, "top_above_the_free_molecule_eV": {"covered": {"rev-vdW-DF2": -3.35, "r²SCAN+rVV10": -3.79, "optB88-vdW": -3.09, "RPBE": -0.26, "range": "3.53 eV, 135% of their mean size (0.70 eV without RPBE)", "signs": "agree"}, "clean": {"rev-vdW-DF2": -4.48, "r²SCAN+rVV10": -5.0, "optB88-vdW": -4.15, "RPBE": -2.1}}, "rise_of_the_top_from_the_clean_face_eV": {"rev-vdW-DF2": 1.13, "r²SCAN+rVV10": 1.21, "optB88-vdW": 1.06, "RPBE": 1.84, "range": "0.78 eV, 60% of their mean size (0.15 eV without RPBE)", "signs": "agree"}, "rates": {"about": "By transition-state theory, at kT/h over the highest in free energy of the top and the two sides, with no tunnelling, diffusion or count of equivalent paths. Where two fragments meet, a constant is per site, and is to be multiplied by both coverages. The adsorbate's atoms vibrate harmonically on a rigid slab, with imaginary modes and those under 50 cm⁻¹ raised to that, which understates the entropy of what is loosely bound. They leave out the layer's own vibrations and the entropy of its arrangements. The products apart have no energy here, so no rise to them is counted.", "°C": [200, 300, 400], "forward": {"rev-vdW-DF2_zero_point_change_to_the_top_eV": -0.04, "rev-vdW-DF2_prefactor_over_the_top_at_300_°C_per_s": "8.5e+12", "log10_rate_constant_per_s": {"rev-vdW-DF2": [13.0, 13.1, 13.1], "r²SCAN+rVV10": [13.0, 13.1, 13.1], "optB88-vdW": [13.0, 13.1, 13.1], "RPBE": [13.0, 13.1, 13.1], "range": [0.0, 0.0, 0.0], "range_without_RPBE": [0.0, 0.0, 0.0]}}, "from_the_gas": {"about": "Of an ideal gas that is trapped at every collision, and then either leaves or takes this step, on 15 sites a nm². It assumes a free way to where the path begins, which may be a ready hole in the layer, so the real chance may be orders of magnitude lower.", "collisions_per_site_and_s_at_10_Pa": [5300.0, 4900.0, 4500.0], "log10_chance_per_collision_if_the_way_in_is_free": {"rev-vdW-DF2": [0.0, 0.0, 0.0], "r²SCAN+rVV10": [0.0, 0.0, 0.0], "optB88-vdW": [0.0, 0.0, 0.0], "RPBE": [-0.5, -1.1, -1.5], "range": [0.5, 1.1, 1.5], "range_without_RPBE": [0.0, 0.0, 0.0]}}}, "in_rev-vdW-DF2": {"apart": {"MoH2Cp2*": "Mo to 6 Mo; C to 1 Mo (×4); C to 3 Mo; C to 2 Mo; H to 1 Mo; H to 2 Mo (×2)"}, "along_the_path": {"before": {"eV_against_the_top_on_the_structures_mesh": -0.01, "parting_Mo1–H23_Å": 1.91, "bonded": "Mo to 6 Mo; C to 1 Mo (×4); C to 3 Mo; C to 2 Mo; H to 1 Mo; H to 2 Mo (×2)"}, "top": {"eV_against_the_top_on_the_structures_mesh": 0.0, "parting_Mo1–H23_Å": 2.1, "bonded": "Mo to 6 Mo; C to 1 Mo (×4); C to 3 Mo; C to 2 Mo; H to 1 Mo; H to 2 Mo (×2)"}, "after": {"eV_against_the_top_on_the_structures_mesh": -0.08, "parting_Mo1–H23_Å": 2.69, "bonded": "Mo to 6 Mo; C to 1 Mo (×4); C to 3 Mo; C to 2 Mo; H to 1 Mo; H to 2 Mo; H to 3 Mo"}}, "at_the_top": {"bonds_to_the_slab_Å": {"Mo1–Mo(s)": [2.85, 2.88, 2.9, 3.09, 3.21, 3.35], "C2–Mo(s)": [2.14], "C4–Mo(s)": [2.44, 2.45, 2.61], "C6–Mo(s)": [2.21], "C8–Mo(s)": [2.29], "C10–Mo(s)": [2.51, 2.54], "C20–Mo(s)": [2.48], "H21–Mo(s)": [2.15], "H22–Mo(s)": [1.95, 2.11], "H23–Mo(s)": [1.93, 1.98]}, "own_bonds_Å": {"C2–C4": 1.48, "Mo1–C6": 2.37, "C4–C6": 1.51, "Mo1–H7": 2.04, "C6–C8": 1.48, "C2–C10": 1.47, "C8–C10": 1.45, "Mo1–C12": 2.34, "Mo1–C14": 2.33, "C12–C14": 1.42, "Mo1–C16": 2.37, "C14–C16": 1.44, "Mo1–C18": 2.37, "C16–C18": 1.41, "Mo1–C20": 2.33, "C12–C20": 1.44, "C18–C20": 1.44, "Mo1–H22": 1.92, "Mo1–H23": 2.1}, "bader_charge_e": -1.71, "bader_charges_e": {"Mo1": 0.8, "C2": -0.23, "C4": -0.3, "C6": -0.35, "C8": -0.19, "C10": -0.23, "C12": -0.13, "C14": -0.14, "C16": -0.12, "C18": -0.12, "C20": -0.25}, "work_function_eV": {"the_layer_alone": 3.62, "with_it": 3.3}, "wavenumbers_cm-1": "386i 68 88 107 119 135 156 166 185 191 206 278 295 306 332 360 477 556 558 568 587 630 658 711 724 756 775 791 807 812 827 836 856 871 878 905 909 930 939 948 1001 1006 1026 1040 1045 1057 1090 1106 1123 1169 1208 1210 1218 1277 1290 1307 1352 1383 1402 2542 2829 2835 3052 3072 3086 3096 3121 3157 3161", "to_the_nearest_spectators_Å": ["H19–H(l) 2.17", "H15–H(l) 2.51", "H21–C(l) 2.51"], "structure_Å": "Mo1 0.00 0.00 1.00; C2 0.78 4.64 1.81; H3 1.40 5.23 2.49; C4 1.23 3.39 1.15; H5 2.29 3.08 1.25; C6 0.17 2.33 1.38; H7 0.63 1.59 2.11; C8 -1.03 3.10 1.79; H9 -1.86 2.64 2.32; C10 -0.67 4.49 1.97; H11 -1.27 5.19 2.56; C12 -1.64 -1.18 2.18; H13 -2.60 -1.41 1.71; C14 -1.32 -0.01 2.92; H15 -2.01 0.79 3.18; C16 0.04 -0.14 3.37; H17 0.57 0.57 4.00; C18 0.57 -1.34 2.86; H19 1.56 -1.74 3.08; C20 -0.46 -2.00 2.10; H21 -0.46 -3.10 1.91; H22 1.82 0.29 0.48; H23 -1.54 -0.74 -0.21; Mo(s) 2.02 0.63 -1.60; Mo(s) -0.35 -0.75 -1.73; Mo(s) -0.05 2.24 -0.82; Mo(s) -2.40 0.89 -0.94; Mo(s) -0.15 -2.85 -0.20; Mo(s) 2.21 -1.53 -0.10; Mo(s) 0.35 5.23 -0.21; Mo(s) 2.36 3.64 -1.01; Mo(s) -2.02 3.93 -0.10; H(l) 2.38 -3.32 1.85; H(l) -4.11 1.47 1.98; C(l) -2.46 -4.63 1.99"}}, "doubts": ["The barrier to getting through the layer from the gas has no estimate here, and may be what limits this step.", "Some of these results are doubtful; see the notes after them."], "notes_on_the_results": {"doubts": ["MoH2Cp2* has a ring that lies on the surface, and holds its Mo by only one carbon, so it's well on the way to splitting.", "In rev-vdW-DF2 1 of 6 starts of MoH2Cp2* didn't stay as they were. The lowest of those became MoH3(cyclo[CCHCHCHCH])(Cp)*, 0.19 eV above the given state, which may be short-lived.", "On PET-MAD 9 of 56 starts of MoH2Cp2* broke up, so it may split where it reaches the slab, as most of those starts put it in a ready hole in the layer. Its state is only the lowest that stayed whole.", "MoH2Cp2* on the clean face has a ring that lies on the slab, and holds its Mo by only one carbon, so it's well on the way to splitting.", "On PET-MAD 18 of 112 starts of MoH2Cp2* on the clean face broke up, so it may split as it lands. Its state is only the lowest that stayed whole."]}, "run_times": ["a search for a fragment's layers with the learned potential PET-MAD (189 atoms): 6,942 s on 16 vCPUs (AMD EPYC).", "anneals by molecular dynamics, and relaxations with a learned potential, and not DFT (129 atoms): 123 s on one shared H100.", "relaxations with a learned potential, and not DFT (129 atoms): 3 s on one shared H100.", "rev-vdW-DF2 relaxation of a slab in our DFT code, 4 runs (129 atoms): 356 to 793 s each on 16 vCPUs (AMD EPYC).", "rev-vdW-DF2 single point on a slab in our DFT code, with a search for lower electronic states, 4 runs (129 to 152 atoms): 120 to 897 s each on 16 vCPUs (AMD EPYC, Intel Xeon).", "a search for a fragment's poses with the learned potential PET-MAD (122 atoms): 1,407 s on 16 vCPUs (AMD EPYC).", "a search for a step's saddles with the learned potential PET-MAD, 2 runs (122 to 152 atoms): 1,307 to 1,757 s each on 16 vCPUs (AMD EPYC, Intel Xeon).", "a search for a fragment's poses among spectators with the learned potential PET-MAD (152 atoms): 2,481 s on 16 vCPUs (Intel Xeon).", "rev-vdW-DF2 search for a saddle and its ends in our DFT code, with the learned potential PET-MAD choosing the steps (152 atoms): 1,586 s on 16 vCPUs (Intel Xeon).", "r²SCAN+rVV10 single point on a slab in our DFT code, with a search for lower electronic states, 2 runs (129 to 152 atoms): 307 to 578 s each on 16 vCPUs (AMD EPYC).", "optB88-vdW single point on a slab in our DFT code, with a search for lower electronic states, 2 runs (129 to 152 atoms): 64 to 77 s each on 16 vCPUs (AMD EPYC).", "RPBE single point on a slab in our DFT code, with a search for lower electronic states, 2 runs (129 to 152 atoms): 79 to 90 s each on 16 vCPUs (Intel Xeon).", "rev-vdW-DF2 force constants of an adsorbate by finite differences in our DFT code, 4 runs (152 atoms): 1,347 to 3,708 s each on 16 vCPUs (AMD EPYC, Intel Xeon)."]}